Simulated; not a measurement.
{"material": "Pt₃Sn(111) on OsB₂(210) (ruthenium diboride structure)", "family": "metal films on borides", "design": {"metal": "Pt3Sn(111)", "substrate": "OsB2(210)"}, "interface": "Pt₃Sn(111) on OsB₂(210) (ruthenium diboride structure)", "metal_structure": "L1₂", "model": "A clean film on a clean face, at 0 K. It is strained to a common cell with at least six of its atoms to a layer, and never to a smaller one or a multiple of that, even where the two lattices match, so it usually meets the face at many different sites. The work of adhesion is the work to part them, or twice the metal's surface energy if that is less. The contact angle follows from it by the Young–Dupré equation.", "method": "r²SCAN+rVV10 with PAW at 450 eV, in the DFT code. The learned potential PET-MAD searched for the face's reconstruction and the film's placing, and DFT relaxed the lowest that it found, with the ceramic's lower half held and the film's outer layers rigid. There is no dipole correction. Each material's crystal and surface energy, and an insulator's band edges, were calculated once beforehand, and aren't among this design's timed runs.", "check_against_measurements": {"summary": "The work of adhesion was compared with published wetting, mostly read at second hand (Samsonov 1973, Passerone 2006 and 2007, and others). Nearly all is of liquid drops, whose works were divided by 0.78, the median ratio of the liquids' measured tensions to the calculated surface energies. On 18 pairs, changes were 1.21 J/m² off, against 1.36 for predicting none. All 18 were calculated to wet fully, though 13 were measured at over 90°, perhaps on oxidised faces. Each value is then twice the metal's surface energy, whatever the substrate. With one disputed pair, Cu on TiB₂, the method is no better than predicting no change. The height is unchecked. Those pairs are all on TiB₂, ZrB₂ and HfB₂, so the other borides are unchecked, as are films of Sb, Bi and compounds.", "properties": {"work of adhesion": {"bar": "missed, with an error in a change of 1.21 J/m² where at most 0.45 was allowed, and 55% of signs right where 80% were needed", "least_change_taken_as_resolved": "1.3 J/m²"}}}, "known_limit": "The work to part is the strained film's, while the metal's surface energy is the unstrained one. The contact angle, the cap on the work of adhesion and any interface energy therefore mix the two, and may be biased where the strain changes the film's area by over 5%, as it does in this cell. The size of that bias wasn't calculated.", "warnings": ["To fit the cell, the film is strained by over 7% in one direction, far more than a thick film would hold. The work to part is that strained film's, while the metal's surface energy, which sets the contact angle and caps the work of adhesion, is the unstrained one.", "The film is perfectly ordered, and none of its elements is let gather at a face. Its contact angle is only formal."], "caution": "Some of these results are doubtful; see the notes after them.", "work_of_adhesion_J_per_m2": 3.18, "work_to_part_J_per_m2": 3.18, "work_to_part_before_sides_relax_J_per_m2": 4.2, "work_to_part_by_PET_MAD_J_per_m2": 2.43, "given_back_as_sides_relax_J_per_m2": {"film": 0.76, "ceramic": 0.25}, "contact_angle_degrees": 30, "metal_surface_energy_J_per_m2": 1.71, "ceramic_surface_energy_mean_of_both_faces_J_per_m2": 2.79, "first_layer_above_highest_ceramic_atom_angstrom": 1.3, "first_layer_to_nearest_ceramic_atom": {"Pt–B": {"least_angstrom": 2.07, "mean_angstrom": 2.22, "film_atoms": 12, "film_atoms_near_the_least": 11, "near_means_within_angstrom": 0.35}, "Pt–Os": {"least_angstrom": 2.64, "mean_angstrom": 2.82, "film_atoms": 12, "film_atoms_near_the_least": 10, "near_means_within_angstrom": 0.35}, "Sn–B": {"least_angstrom": 2.49, "mean_angstrom": 2.66, "film_atoms": 4, "film_atoms_near_the_least": 4, "near_means_within_angstrom": 0.35}, "Sn–Os": {"least_angstrom": 2.62, "mean_angstrom": 2.83, "film_atoms": 4, "film_atoms_near_the_least": 3, "near_means_within_angstrom": 0.35}}, "in_the_top_angstrom_of_a_cell_of_the_bare_face": "3 B and 2 Os", "area_angstrom2": 119.4, "film_principal_strains": [0.077, -0.0043], "angle_as_laid_between_film_shortest_in_plane_bond_and_face_shortest_repeat_degrees": 0.0, "k_mesh": [3, 2, 1], "crystals": ["OsB₂ is indexed in Pmmn, with a = 2.871 Å, b = 4.674 Å, c = 4.071 Å, as DFT relaxed it. It started from the Crystallography Open Database's entry 1510804, which PET-MAD relaxed first.", "Pt₃Sn is indexed in Pm-3m, with a = 4.010 Å, as DFT relaxed it. It started from the Crystallography Open Database's entry 1523555, which PET-MAD relaxed first."], "structure_relaxed_by_PET_MAD": {"cell_angstrom": [[-9.779, 0.0, 0.0], [0.0, -12.214, 0.0], [0.0, 0.0, 27.34]], "elements": ["B", "B", "B", "Os", "Os", "Os", "B", "B", "B", "B", "B", "B", "Os", "Os", "Os", "B", "B", "B", "B", "B", "B", "Os", "Os", "Os", "B", "B", "B", "B", "B", "B", "Os", "Os", "Os", "B", "B", "B", "B", "B", "B", "Os", "Os", "Os", "B", "B", "B", "B", "B", "B", "Os", "Os", "Os", "B", "B", "B", "B", "B", "B", "Os", "Os", "Os", "B", "B", "B", "B", "B", "B", "Os", "Os", "Os", "B", "B", "B", "B", "B", "B", "Os", "Os", "Os", "B", "B", "B", "B", "B", "B", "Os", "Os", "Os", "B", "B", "B", "B", "B", "B", "Os", "Os", "Os", "B", "B", "B", "B", "B", "B", "Os", "Os", "Os", "B", "B", "B", "Pt", "Pt", "Pt", "Pt", "Pt", "Pt", "Pt", "Pt", "Pt", "Pt", "Pt", "Pt", "Sn", "Sn", "Sn", "Sn", "Pt", "Pt", "Pt", "Pt", "Pt", "Pt", "Pt", "Pt", "Pt", "Pt", "Pt", "Pt", "Sn", "Sn", "Sn", "Sn", "Pt", "Pt", "Pt", "Pt", "Pt", "Pt", "Pt", "Pt", "Pt", "Pt", "Pt", "Pt", "Sn", "Sn", "Sn", "Sn", "Pt", "Pt", "Pt", "Pt", "Pt", "Pt", "Pt", "Pt", "Pt", "Pt", "Pt", "Pt", "Sn", "Sn", "Sn", "Sn"], "positions_angstrom": [[-8.04, -6.596, 5.5], [-8.04, -2.525, 5.5], [-8.04, -10.668, 5.5], [-8.819, -4.596, 5.911], [-8.819, -0.524, 5.911], [-8.819, -8.667, 5.911], [-9.694, -6.579, 5.973], [-9.694, -2.508, 5.973], [-9.694, -10.651, 5.973], [-5.363, -5.528, 6.166], [-5.363, -1.457, 6.166], [-5.363, -9.6, 6.166], [-6.279, -7.491, 6.41], [-6.279, -3.419, 6.41], [-6.279, -11.562, 6.41], [-7.074, -5.504, 6.522], [-7.074, -1.433, 6.522], [-7.074, -9.576, 6.522], [-2.782, -6.61, 6.831], [-2.782, -2.539, 6.831], [-2.782, -10.682, 6.831], [-3.68, -4.656, 7.118], [-3.68, -0.584, 7.118], [-3.68, -8.727, 7.118], [-4.489, -6.652, 7.223], [-4.489, -2.581, 7.223], [-4.489, -10.723, 7.223], [-0.12, -5.504, 7.437], [-0.12, -1.433, 7.437], [-0.12, -9.575, 7.437], [-1.039, -7.497, 7.566], [-1.039, -3.426, 7.566], [-1.039, -11.568, 7.566], [-1.864, -5.505, 7.938], [-1.864, -1.434, 7.938], [-1.864, -9.576, 7.938], [-7.213, -6.662, 8.157], [-7.213, -2.591, 8.157], [-7.213, -10.734, 8.157], [-8.068, -4.686, 8.539], [-8.068, -0.614, 8.539], [-8.068, -8.757, 8.539], [-8.97, -6.654, 8.666], [-8.97, -2.583, 8.666], [-8.97, -10.725, 8.666], [-4.57, -5.542, 8.838], [-4.57, -1.471, 8.838], [-4.57, -9.614, 8.838], [-5.438, -7.51, 9.104], [-5.438, -3.438, 9.104], [-5.438, -11.581, 9.104], [-6.306, -5.542, 9.371], [-6.306, -1.471, 9.371], [-6.306, -9.614, 9.371], [-1.915, -6.672, 9.524], [-1.915, -2.6, 9.524], [-1.915, -10.743, 9.524], [-2.778, -4.712, 9.841], [-2.782, -0.638, 9.811], [-2.782, -8.783, 9.823], [-3.655, -6.681, 10.078], [-3.654, -2.604, 10.07], [-3.663, -10.748, 10.08], [-9.009, -5.549, 10.231], [-8.992, -1.49, 10.244], [-9.008, -9.635, 10.247], [-0.134, -7.518, 10.4], [-0.136, -3.461, 10.38], [-0.144, -11.6, 10.41], [-0.994, -5.556, 10.752], [-0.97, -1.488, 10.692], [-0.992, -9.622, 10.733], [-6.316, -6.691, 10.945], [-6.296, -2.599, 10.985], [-6.318, -10.76, 10.958], [-7.173, -4.705, 11.208], [-7.188, -0.653, 11.274], [-7.188, -8.792, 11.237], [-8.07, -6.696, 11.406], [-8.075, -2.608, 11.448], [-8.087, -10.765, 11.482], [-3.685, -5.603, 11.657], [-3.689, -1.506, 11.644], [-3.709, -9.657, 11.668], [-4.547, -7.586, 11.857], [-4.498, -3.498, 11.872], [-4.537, -11.656, 11.835], [-5.435, -5.614, 12.178], [-5.431, -1.502, 12.283], [-5.48, -9.676, 12.282], [-1.059, -6.713, 12.302], [-1.018, -2.635, 12.211], [-1.07, -10.748, 12.269], [-1.898, -4.718, 12.546], [-1.851, -0.642, 12.448], [-1.913, -8.772, 12.5], [-2.817, -6.694, 12.894], [-2.709, -2.6, 12.743], [-2.792, -10.806, 12.822], [-8.153, -5.599, 12.894], [-8.189, -1.58, 13.074], [-8.153, -9.665, 13.028], [-9.054, -7.595, 13.033], [-9.084, -3.56, 13.024], [-9.131, -11.695, 13.049], [-0.106, -5.594, 13.418], [-0.165, -1.571, 13.457], [-0.15, -9.68, 13.514], [-16.104, -4.832, 13.889], [-11.4, -13.97, 14.982], [-15.42, -10.357, 14.256], [-10.616, -8.365, 15.065], [-15.156, -7.426, 14.62], [-10.538, -4.511, 15.106], [-15.254, -13.431, 14.356], [-10.479, -11.148, 15.362], [-12.802, -6.102, 14.909], [-7.7, -2.649, 15.071], [-13.101, -11.785, 14.61], [-7.839, -9.048, 15.109], [-8.061, -6.298, 15.29], [-13.678, -3.501, 14.762], [-7.684, -12.062, 15.199], [-13.126, -9.114, 15.022], [-8.72, -4.456, 17.173], [-13.679, -13.918, 16.922], [-8.65, -10.718, 17.312], [-13.658, -7.612, 17.226], [-9.016, -7.756, 17.315], [-13.72, -4.587, 17.235], [-8.928, -13.682, 17.237], [-13.816, -10.761, 17.182], [-6.294, -6.182, 17.261], [-11.26, -3.146, 17.349], [-6.255, -12.452, 17.326], [-11.363, -9.376, 17.37], [-11.236, -6.144, 17.244], [-6.32, -3.133, 17.314], [-11.433, -12.414, 17.371], [-6.266, -9.128, 17.258], [-7.153, -7.727, 19.525], [-12.043, -4.673, 19.525], [-7.153, -13.834, 19.525], [-12.043, -10.78, 19.525], [-7.153, -4.673, 19.525], [-12.043, -13.834, 19.525], [-7.153, -10.78, 19.525], [-12.043, -7.726, 19.525], [-9.598, -6.2, 19.525], [-14.487, -3.146, 19.525], [-9.598, -12.307, 19.525], [-14.487, -9.253, 19.525], [-14.487, -6.2, 19.525], [-9.598, -3.146, 19.525], [-14.487, -12.307, 19.525], [-9.598, -9.253, 19.525], [-15.302, -4.673, 21.84], [-10.413, -13.834, 21.84], [-15.302, -10.78, 21.84], [-10.413, -7.727, 21.84], [-15.302, -7.727, 21.84], [-10.413, -4.673, 21.84], [-15.302, -13.834, 21.84], [-10.413, -10.78, 21.84], [-12.858, -6.2, 21.84], [-7.968, -3.146, 21.84], [-12.858, -12.307, 21.84], [-7.968, -9.253, 21.84], [-7.968, -6.2, 21.84], [-12.858, -3.146, 21.84], [-7.968, -12.307, 21.84], [-12.858, -9.253, 21.84]]}, "structure_relaxed_by_DFT": {"cell_angstrom": [[-9.779, 0.0, 0.0], [0.0, -12.214, 0.0], [0.0, 0.0, 27.34]], "elements": ["B", "B", "B", "Os", "Os", "Os", "B", "B", "B", "B", "B", "B", "Os", "Os", "Os", "B", "B", "B", "B", "B", "B", "Os", "Os", "Os", "B", "B", "B", "B", "B", "B", "Os", "Os", "Os", "B", "B", "B", "B", "B", "B", "Os", "Os", "Os", "B", "B", "B", "B", "B", "B", "Os", "Os", "Os", "B", "B", "B", "B", "B", "B", "Os", "Os", "Os", "B", "B", "B", "B", "B", "B", "Os", "Os", "Os", "B", "B", "B", "B", "B", "B", "Os", "Os", "Os", "B", "B", "B", "B", "B", "B", "Os", "Os", "Os", "B", "B", "B", "B", "B", "B", "Os", "Os", "Os", "B", "B", "B", "B", "B", "B", "Os", "Os", "Os", "B", "B", "B", "Pt", "Pt", "Pt", "Pt", "Pt", "Pt", "Pt", "Pt", "Pt", "Pt", "Pt", "Pt", "Sn", "Sn", "Sn", "Sn", "Pt", "Pt", "Pt", "Pt", "Pt", "Pt", "Pt", "Pt", "Pt", "Pt", "Pt", "Pt", "Sn", "Sn", "Sn", "Sn", "Pt", "Pt", "Pt", "Pt", "Pt", "Pt", "Pt", "Pt", "Pt", "Pt", "Pt", "Pt", "Sn", "Sn", "Sn", "Sn", "Pt", "Pt", "Pt", "Pt", "Pt", "Pt", "Pt", "Pt", "Pt", "Pt", "Pt", "Pt", "Sn", "Sn", "Sn", "Sn"], "positions_angstrom": [[-8.04, -6.596, 5.5], [-8.04, -2.525, 5.5], [-8.04, -10.668, 5.5], [-8.819, -4.596, 5.911], [-8.819, -0.524, 5.911], [-8.819, -8.667, 5.911], [-9.694, -6.579, 5.973], [-9.694, -2.508, 5.973], [-9.694, -10.651, 5.973], [-5.363, -5.528, 6.166], [-5.363, -1.457, 6.166], [-5.363, -9.6, 6.166], [-6.279, -7.491, 6.41], [-6.279, -3.419, 6.41], [-6.279, -11.562, 6.41], [-7.074, -5.504, 6.522], [-7.074, -1.433, 6.522], [-7.074, -9.576, 6.522], [-2.782, -6.61, 6.831], [-2.782, -2.539, 6.831], [-2.782, -10.682, 6.831], [-3.68, -4.656, 7.118], [-3.68, -0.584, 7.118], [-3.68, -8.727, 7.118], [-4.489, -6.652, 7.223], [-4.489, -2.581, 7.223], [-4.489, -10.723, 7.223], [-0.12, -5.504, 7.437], [-0.12, -1.433, 7.437], [-0.12, -9.575, 7.437], [-1.039, -7.497, 7.566], [-1.039, -3.426, 7.566], [-1.039, -11.568, 7.566], [-1.864, -5.505, 7.938], [-1.864, -1.434, 7.938], [-1.864, -9.576, 7.938], [-7.213, -6.662, 8.157], [-7.213, -2.591, 8.157], [-7.213, -10.734, 8.157], [-8.068, -4.686, 8.539], [-8.068, -0.614, 8.539], [-8.068, -8.757, 8.539], [-8.97, -6.654, 8.666], [-8.97, -2.583, 8.666], [-8.97, -10.725, 8.666], [-4.57, -5.542, 8.838], [-4.57, -1.471, 8.838], [-4.57, -9.614, 8.838], [-5.438, -7.51, 9.104], [-5.438, -3.438, 9.104], [-5.438, -11.581, 9.104], [-6.306, -5.542, 9.371], [-6.306, -1.471, 9.371], [-6.306, -9.614, 9.371], [-1.915, -6.672, 9.524], [-1.915, -2.6, 9.524], [-1.915, -10.743, 9.524], [-2.778, -4.701, 9.852], [-2.779, -0.634, 9.825], [-2.783, -8.769, 9.832], [-3.653, -6.673, 10.084], [-3.654, -2.595, 10.076], [-3.656, -10.738, 10.075], [-9.019, -5.563, 10.209], [-9.0, -1.495, 10.223], [-9.018, -9.645, 10.232], [-0.145, -7.531, 10.387], [-0.15, -3.468, 10.346], [-0.154, -11.612, 10.387], [-0.987, -5.562, 10.73], [-0.97, -1.491, 10.685], [-0.998, -9.627, 10.729], [-6.329, -6.68, 10.934], [-6.305, -2.592, 10.977], [-6.335, -10.75, 10.946], [-7.207, -4.691, 11.186], [-7.196, -0.629, 11.282], [-7.19, -8.758, 11.238], [-8.072, -6.69, 11.411], [-8.074, -2.59, 11.437], [-8.074, -10.75, 11.473], [-3.702, -5.587, 11.672], [-3.698, -1.505, 11.654], [-3.732, -9.643, 11.679], [-4.553, -7.582, 11.84], [-4.483, -3.494, 11.88], [-4.554, -11.659, 11.796], [-5.437, -5.62, 12.176], [-5.431, -1.499, 12.257], [-5.485, -9.676, 12.255], [-1.069, -6.702, 12.309], [-1.047, -2.635, 12.2], [-1.096, -10.738, 12.282], [-1.872, -4.698, 12.5], [-1.85, -0.604, 12.42], [-1.922, -8.756, 12.483], [-2.817, -6.662, 12.881], [-2.72, -2.581, 12.829], [-2.82, -10.775, 12.814], [-8.175, -5.623, 12.886], [-8.205, -1.596, 13.067], [-8.162, -9.703, 13.019], [-9.065, -7.63, 13.01], [-9.108, -3.592, 12.96], [-9.146, -11.717, 12.987], [-0.117, -5.63, 13.461], [-0.194, -1.59, 13.444], [-0.166, -9.709, 13.522], [-16.146, -4.759, 13.811], [-11.532, -14.011, 14.9], [-15.478, -10.326, 14.24], [-10.696, -8.274, 15.022], [-15.095, -7.331, 14.553], [-10.53, -4.449, 15.078], [-15.341, -13.324, 14.323], [-10.482, -11.089, 15.31], [-12.784, -6.02, 14.888], [-7.788, -2.651, 15.044], [-13.129, -11.754, 14.583], [-7.923, -9.059, 15.104], [-7.958, -6.346, 15.261], [-13.861, -3.462, 14.756], [-7.766, -12.038, 15.192], [-13.179, -9.118, 15.046], [-8.711, -4.478, 17.13], [-13.69, -13.876, 16.905], [-8.679, -10.653, 17.288], [-13.681, -7.507, 17.198], [-9.104, -7.725, 17.264], [-13.753, -4.498, 17.202], [-8.929, -13.637, 17.21], [-13.853, -10.821, 17.194], [-6.309, -6.136, 17.266], [-11.279, -3.104, 17.307], [-6.296, -12.443, 17.285], [-11.451, -9.364, 17.303], [-11.262, -6.077, 17.229], [-6.361, -3.083, 17.284], [-11.429, -12.388, 17.325], [-6.271, -9.102, 17.232], [-7.179, -7.699, 19.48], [-12.069, -4.646, 19.48], [-7.179, -13.806, 19.48], [-12.069, -10.753, 19.48], [-7.179, -4.646, 19.481], [-12.069, -13.806, 19.481], [-7.179, -10.753, 19.481], [-12.069, -7.699, 19.481], [-9.624, -6.172, 19.481], [-14.513, -3.119, 19.481], [-9.624, -12.28, 19.481], [-14.513, -9.226, 19.481], [-14.513, -6.172, 19.481], [-9.624, -3.119, 19.481], [-14.513, -12.279, 19.481], [-9.624, -9.226, 19.481], [-15.328, -4.646, 21.795], [-10.439, -13.806, 21.795], [-15.328, -10.753, 21.795], [-10.439, -7.699, 21.795], [-15.328, -7.699, 21.796], [-10.439, -4.646, 21.796], [-15.328, -13.806, 21.796], [-10.439, -10.753, 21.796], [-12.884, -6.172, 21.796], [-7.994, -3.119, 21.796], [-12.884, -12.28, 21.796], [-7.994, -9.226, 21.796], [-7.994, -6.172, 21.796], [-12.884, -3.119, 21.796], [-7.994, -12.28, 21.796], [-12.884, -9.226, 21.796]]}, "notes_on_the_results": {"warnings": ["The first layer's atoms have moved sideways against one another by 0.5 Å in rms, so that layer has turned or rearranged under the rest of the film, and the results are for that structure. In PET-MAD this placing takes 2.43 J/m² to part, against a median of 2.39 for all 16.", "The first layer has been pulled out of shape. For 1 of its 12 Pt, the nearest atom of the film's other layers is 3.72 Å away, against 2.83 Å as it was laid. Parting the film just behind that layer wasn't calculated."]}, "run_times": ["search of a film's placings with PET-MAD (172 atoms): 173 s on 16 vCPUs (AMD EPYC).", "r²SCAN+rVV10 relaxation of a slab, 5 runs (64 to 172 atoms): 92 to 1,490 s each on 16 vCPUs (Intel Xeon)."]}